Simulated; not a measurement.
{"film": "PtSi", "face": "PtSi(011)", "precursor": "PtCl2(CO)2", "co_reactants": ["SiH2Cl2"], "about": "A calculated cycle of thermal atomic layer deposition (ALD), in growth on one face of the film itself, so it says nothing of nucleation on another material. Its values are calculated, and use a measurement only where they say so. The precursor and the process may never have been tried, and volatility wasn't calculated. * marks an adsorbed species, (g) a gas and (s) a solid. Formulas show which atoms are joined, and no multiple bonds.", "caveat": "In rev-vdW-DF2's tests of this slab with Cl, CO and an adatom, a finer k-mesh than the energies' moved an energy of adsorption by up to 0.02 eV (1.4%), and more held layers by 0.11 eV (9.7%), where the percentages are of those energies' mean size.", "series": ["Thermal ALD on PtSi(011) with SiH2Cl2, in which the metal's precursor changes", "Thermal ALD on PtSi(011) from PtCl2(CO)2, in which the co-reactant changes", "Thermal ALD from PtCl2(CO)2 and SiH2Cl2, in which the film or its face changes"], "conditions": "PtCl2(CO)2 at 10 Pa for 2 s, then SiH2Cl2 at 100 Pa for 10 s, each followed by 5 s in vacuum.", "method": {"slab": "The slab was cut from the crystal at rev-vdW-DF2's lattice (a = 5.657, b = 3.626, c = 5.967 Å), and is 8.2 Å thick, with its lowest 50% of atoms held and Si outermost. In rev-vdW-DF2 it had the lowest surface energy of 37 endings of 9 low-index faces that aren't polar, each in its smallest cell, at chemical potentials midway between those of the film's equilibria with its two neighbouring solids.", "dft": "Plane-wave PAW DFT in our DFT code. Each adsorbed fragment and each step was calculated alone on a slab about 11 to 14 Å wide. Learned potentials proposed poses and paths, and rev-vdW-DF2 gave the structures and the adsorbates' harmonic vibrations. r²SCAN+rVV10, optB88-vdW and RPBE are single points on those. optB88-vdW is close kin to rev-vdW-DF2, so their agreement shows little. RPBE has no dispersion, and can leave a molecule unbound on those structures, which acts as a false barrier to its landing, so its kinetics means little for bulky precursors.", "network": "The steps were listed by rule: the loss of each ligand, the scissions of small fragments, chosen transfers of H and of ligands, and the ways to volatile products. A step outside that list may be faster. A metal complex or silane that any of our cycles doses is taken only in the pose in which it lands, even where a step makes it on the face. Some have a form that is lower by 0.2 to about 2 eV, so such a step can be far too slow. No step here joins C* to C2*, which can matter. ", "rates": "Harmonic transition-state theory, on the adsorbates' own modes less a saddle's lowest, with those under 50 cm⁻¹ raised to that, and ideal gases with their full entropy. There's no tunnelling, and equivalent paths count once. Diffusion and a molecule's landing in its adsorbed state are assumed to have no barrier. An atom joins or leaves a solid, with no barrier, as a bare adatom. On a flat face a lone one usually lies well above the solid, so the last ligand may leave more easily at a real step or island. A metal atom can also do so with one of the face's O, as at a kink, and in a further run with one halogen. Either can give etching, which may or may not be real. Where DFT's layers of a compound film's own elements, or of Al or Zn, gather into islands, atoms also pass straight between those and the solids, which can speed etching as well as growth, though a step's values are a lone adatom's. Other atoms first have to leave theirs.", "simulation": "Our own mean-field rate equations, with 15 sites a nm² and nothing fitted to measurements, ran from the clean face for up to 100 cycles. Residues can go on building up for thousands, so even a growth that isn't marked as still changing may later fall, or stop. By-products never return, one with a metal, Si or B but no C or H leaves no faster than its vapour pressure in that functional allows (where it isn't also a reactant, and the calculated solids and 100 Pa of O2 can make it up; RPBE's is often many powers of ten above the others', and can give false etching), and the face keeps its structure. In a cycle, residues stay on top and block the face, and a solid that their chemical potentials favour is only noted. The precursor was also run by itself, on the steps that all its cycles on this face share, and once more with its metal's carbides, nitrides, oxides and phosphides free to grow and one atomic layer of the film within reach. Any carbon of its own can also become graphite, with no barrier, in a third such run, and in no other. In those three its own O, and its N except on a nitride, are crowded as its other fragments are. No other solid has a surface of its own, so the model can miss the growth of an oxide that ends a real window. The cycles ended sooner only where they repeated exactly, or were very slow to integrate. Any others are marked as still changing if their deposit varied by over 5% plus 0.005 atoms a nm² in the last 30, unless they swing. A swing's mean can depend on the time steps. The metal and each calculated compound of the film's two elements can grow, with no barrier to nucleation or to mixing, though a bare metal atom reaches a compound only through its pure solid, and one atomic layer of the earlier film can react in each cycle, or in the whole of a reactant's run by itself. Many windows rest on that depth. Pt2Si3 is left out, as it's unstable to PtSi and Si at 300 °C in all four functionals. Si or B that nothing takes up stays adsorbed, so its dose limits itself by assumption. Bare foreign adatoms that are under 1e-20 a site name no solid, unless the face also holds islands of them, or bare carbon chains. A gas whose solids weren't calculated is assumed to have another halide's vapour pressure: PtCl2 takes PtI2's. In rev-vdW-DF2 at 300 °C, 37 pairs of one metal's like chlorides, bromides and iodides, of which at least one was under 100 Pa, differed by a mean 0.8 powers of ten (6% of the free energy of vaporisation), and Mo's and Rh's fluorides by up to 4.", "crowding": "A fragment's binding weakens as in DFT's layers of it, or of one with the same two or more atoms other than H, and steeply beyond the densest, which a small cell can make too sharp for a large ligand. Any other, and NH3, is raised by the layer's spreading pressure times its van der Waals footprint, and if it's volatile by at most its binding. Any attraction in DFT's layers is left out, unless single atoms gather into islands. A gas with a calculated vapour pressure counts as volatile above 1e-4 Pa, a sharp switch that can itself start or stop the growth. Only this cycle's own layers lend their curves, so another cycle on this face may crowd the same fragment differently. A molecule that may lie on top of the layer takes almost no room, so one that evaporates slowly can pile up past a layer. A metal complex's saddle is raised as its reactants are, and any other by the mean of its two sides. There are no hydrogen bonds between unlike species, so NH3 and H2O are hindered too much. In 5678 of our rev-vdW-DF2 calculations of a fragment or a saddle in a layer of another, made after this rule was chosen, the mean rise was 0.52 eV, and 0.80 eV by this rule, whose mean error was 0.50 eV (77% of the rises' mean size). 40% of those layers were of O, CO, Cl or F, and 75% on pure metals. A full layer can jam, since a step's products need their whole size in it, which can give a false lack of growth. Growth can be very sensitive to those sizes: making one residue 7% smaller cut one cycle's a hundredfold, and giving fragments that differ only in H their own sizes, in place of one, moved some onsets by over 200 K, in several functionals alike. The model also assumes that H crowds only H, that bare metal atoms crowd only each other, that a co-reactant's own O, N, halogen, Si, B, Al or Zn species crowd only each other (but for O beside a halide or oxide precursor), and that all the rest crowd each other. In DFT's layers those groups do crowd each other. The assumption stands in for a real layer's defects and for reactions on top of it, so the groups' amounts can add up to more than a real face holds. One further run has a single group."}, "checks_against_measurements": ["This model missed our pass mark against published processes (70% of each outcome right, and temperatures within 50 K, better than guessing their median and 75% in order). So did an earlier version, whose cases guided its changes. It ran at its own doses, on flat faces, and is fitted to no case, but wasn't built blind to any. Growth counted, self-limited or not, at any temperature that the paper tried, unless one foreign solid stayed favoured. The figures are rev-vdW-DF2's. Its new cases are too few for a pass. Of 6 processes that grew the metal, it grew it in 3, but all of those are just old cases with one more dose. In 6 that grew an oxide or a nitride, it grew no metal, but nothing else either. For 7 precursors, its temperatures of decomposition were a mean 219 K from the published ones (42% of the absolute temperature; +162 K with its sign), or 120 K (23%; +40 K) if their carbon can become graphite, against 85 K for guessing their median. Many of the published ones are only upper bounds, and one is disputed. On the old cases, which are no test of the changes, it grew the metal in 19 of the 24 that did (RPBE in 4, and rev-vdW-DF2 in 2 if every adsorbate crowds every other), and wrongly in 3 of the 11 that didn't. It was off by 78 K (16%; +58 K) in 18 lowest reported temperatures of growth, against 47 K for guessing, and by 267 K (50%; +255 K) in 8 of decomposition, or 126 K (24%; +37 K) with graphite, against 86 K. Temperatures outside 50 to 650 °C count as those ends, and without graphite 9 of the 15 precursors didn't decompose below 650 °C. Most of the processes that grew the metal burn the ligands of Ru, Rh or Ir, and none confirms the model's growth from a chloride, or of a silicide or an aluminide.", "Against the tabulated enthalpies of 26 whole reactions of 12 precursors (halides, carbonyls and RuO₄), for each molecule of precursor, the mean absolute error was 1.57 eV (47% of the mean size) in rev-vdW-DF2, 1.59 (47%) in r²SCAN+rVV10, 1.94 (57%) in optB88-vdW and 1.76 (52%) in RPBE. Every one was too far uphill in every method, so the methods' spread doesn't show this error. VASP repeated three of them in all but RPBE, and was a further 0.05 to 0.36 eV uphill (2% to 13% of the error). In rev-vdW-DF2, 93 differences between them of over 0.3 eV (5.1 on average) were 15% off, and 95% had the right sign. So rev-vdW-DF2 missed our pass mark (0.5 eV and 15%). For 3 that burn two precursors' ligands, the mean absolute error was 5.53 eV (8.9% of the mean size) in rev-vdW-DF2, 4.46 (7.1%) in r²SCAN+rVV10, 5.67 (9.1%) in optB88-vdW and 4.88 (7.8%) in RPBE. So rev-vdW-DF2 missed our pass mark (the same).", "Against 15 barriers of small molecules on Ru, Rh, Ir and NiAl, derived from measurements (three are those of functionals that match molecular beams, one of them RPBE), the mean absolute error was 0.41 eV (46% of the mean size) in rev-vdW-DF2, 0.50 (55%) in r²SCAN+rVV10, 0.35 (39%) in optB88-vdW and 0.16 (18%) in RPBE. On average rev-vdW-DF2 put the 7 from the gas 0.56 eV (77%) too low, the 5 splittings on the surface 0.29 eV (31%) too low and the 3 recombinations 0.28 eV (22%) too high. In rev-vdW-DF2, 29 differences between them of over 0.2 eV (0.87 on average) were 58% off, and 86% had the right sign. So rev-vdW-DF2 missed our pass mark (0.2 eV and 25%, with differences under 50% off and 85% right in sign). RPBE met it. Trends between faces are barely tested. No measured case had a halogen, a precursor or a large ligand, or was on Mo or a silicide.", "Against 9 binding energies of H, O and small molecules on Ru, Rh and Ir, derived from measurements, the mean absolute error was 0.33 eV (29% of the mean size) in rev-vdW-DF2, 0.49 (43%) in r²SCAN+rVV10, 0.33 (29%) in optB88-vdW and 0.29 (25%) in RPBE. In rev-vdW-DF2, all of them were too strong. RPBE's error is mostly that of NH₃ and two alkanes, which it binds too weakly or not at all. In rev-vdW-DF2, 7 differences between them of over 0.2 eV (0.61 on average) were 25% off, and 100% had the right sign. So rev-vdW-DF2 missed our pass mark (0.2 eV and 25%, with differences under 50% off and 85% right in sign). Trends between faces are barely tested. No measured case had a halogen, a precursor or a large ligand, or was on Mo or a compound."], "this_network": {"fragments": 59, "steps": {"with a saddle": 86, "with no saddle on their lowest proposed path": 4, "with an estimated top": 3, "dropped, since a fragment of theirs falls apart by itself": 2}, "layers": 16}, "how_steps_are_given": "Each functional's list is the reaction energy and the barrier (electronic, in eV), and log10 of the rate constant per second at 200, 300 and 400 °C. All are for the bare face, and count from reactants that lie apart, so crowding changes them. A rate is the constant times each reactant's coverage, and a landing's is for one site at its dose's pressure. The bonds and the prefactor are rev-vdW-DF2's, and the prefactor goes with the electronic barrier at 300 °C. The lists of fastest steps rank only scissions, chosen transfers and desorption, and not additions or most other reverse steps, which may be faster.", "cycle": {"simulation": "rev-vdW-DF2's at 375 °C", "outcome": "self-limited growth; a dose converts or removes nearly all of the main solid within reach, so the amounts may depend on that assumed depth", "its last cycle's balance for each Pt atom, to two figures, without traces but with side reactions, which an endless supply of gas can make huge": "PtCl2(CO)2(g) + 30 SiH2Cl2(g) → 0.99 PtSi(s) + 0.82 SiCl4(g) + 1.9 SiHCl3(g) + 26 SiCl2(g) + 2 CO(g) + 28 H2(g) + 0.46 HCl(g)", "route": "One closed route along that cycle's net flows, for one unit of PtSi. Others run beside it, so its net reaction needn't be the balance.", "net": {"reaction": "PtCl2(CO)2(g) + 3 SiH2Cl2(g) → PtSi(s) + 2 SiCl4(g) + 2 CO(g) + 3 H2(g)", "electronic energy, and free energy at 200, 300 and 400 °C with each gas at 1 bar, in eV": {"rev-vdW-DF2": [-1.91, -3.52, -3.81, -4.1], "r²SCAN+rVV10": [-2.03, -3.64, -3.93, -4.22], "optB88-vdW": [-1.77, -3.38, -3.67, -3.96], "RPBE": [-1.28, -2.89, -3.18, -3.47]}, "agreement": "The functionals agree on the sign at 300 °C, where they differ by up to 0.75 eV, or 21% of its mean size.", "by_other_methods": {"about": "Enthalpy at 298 K, partly from measurement. The gases and the solid's free atoms are in each method, in Gaussians, with rev-vdW-DF2's vibrations. The atoms condense by their elements' measured enthalpies of sublimation (CRC Handbook, 2000), and a compound forms from its elements in rev-vdW-DF2. It has no spin–orbit coupling, whose lowering of a heavy atom would put deposition further downhill. No rate or simulation uses it. Against the tabulated enthalpies of 12 reductions of gaseous halides and oxides by H₂, the mean absolute error was 0.46 eV (20% of the mean size) in ωB97M-V, 0.55 (23%) in ωB97M(2) and 0.35 (15%) in CCSD(T). So ωB97M-V missed our pass mark (0.5 eV and 15%). On the 26 reactions by which the slabs' methods were checked, the mean absolute error was 0.72 eV (21% of the mean size) in ωB97M-V, 0.85 (25%) in ωB97M(2) and 0.32 (9.4%) in CCSD(T). On the 3 that burn ligands, the mean absolute error was 1.68 eV (2.7% of the mean size) in ωB97M-V, 1.68 (2.7%) in ωB97M(2) and 0.32 (2.1%) in CCSD(T) (on the 1 that gave a value). No scored case had Rh or Ir.", "enthalpy_at_25_°C_eV": {"CCSD(T)": -2.96, "ωB97M-V": -3.18, "ωB97M(2)": -2.68}}}, "doses": [{"dose": "PtCl2(CO)2", "sum": "PtCl2(CO)2(g) → Pt* + 2 CO(g) + 2 Cl*", "steps": [{"step": "PtCl2(CO)2(g) → PtCl2(CO)2*", "rev-vdW-DF2": [-1.77, 0.0, 3.7, 3.6, 3.6], "r²SCAN+rVV10": [-2.07, 0.0, 3.7, 3.6, 3.6], "optB88-vdW": [-1.81, 0.0, 3.7, 3.6, 3.6], "RPBE": [-0.18, 0.0, 1.0, 0.9, 0.8]}, {"step": "PtCl2(CO)2* → Pt(CO)2* + 2 Cl*, with no saddle by assumption", "note": "Many starts of PtCl2(CO)2* fell apart as they relaxed on the learned potential PET-MAD, so the simulation lets it split and rejoin with no saddle, beside any path that has one. DFT didn't test that.", "reaction_energy_eV": {"rev-vdW-DF2": -2.69, "r²SCAN+rVV10": -3.08, "optB88-vdW": -2.63, "RPBE": -3.33}}, {"step": "Pt(CO)2* → Pt(CO)* + CO*", "rev-vdW-DF2": [0.31, 0.62, 5.8, 6.9, 7.7], "r²SCAN+rVV10": [0.28, 0.75, 4.4, 5.8, 6.7], "optB88-vdW": [0.3, 0.6, 6.0, 7.1, 7.9], "RPBE": [0.2, 0.75, 4.4, 5.8, 6.7], "bonds_at_the_saddle": "Pt–C 2.75 Å", "log10_prefactor": 12.4}, {"step": "Pt(CO)* → Pt* + CO*", "rev-vdW-DF2": [1.42, 1.52, -3.3, -0.5, 1.4], "r²SCAN+rVV10": [1.51, 1.63, -4.5, -1.5, 0.6], "optB88-vdW": [1.4, 1.51, -3.3, -0.5, 1.4], "RPBE": [1.72, 1.84, -6.7, -3.4, -1.0], "bonds_at_the_saddle": "Pt–C 2.82 Å", "log10_prefactor": 12.8}, {"step": "CO* → CO(g)", "times": "2", "rev-vdW-DF2": [0.64, 0.64, 9.2, 10.2, 10.9], "r²SCAN+rVV10": [0.78, 0.78, 7.7, 9.0, 9.9], "optB88-vdW": [0.61, 0.61, 9.5, 10.5, 11.1], "RPBE": [0.34, 0.34, 12.4, 12.8, 13.1], "log10_prefactor": 15.9}]}, {"dose": "SiH2Cl2", "sum": "Pt* + 3 SiH2Cl2(g) + 2 Cl* → PtSi(s) + 2 SiCl4(g) + 3 H2(g)", "steps": [{"step": "SiH2Cl2(g) → SiH2Cl2*", "times": "3", "rev-vdW-DF2": [-0.36, 0.0, 4.9, 4.9, 4.8], "r²SCAN+rVV10": [-0.4, 0.0, 4.9, 4.9, 4.8], "optB88-vdW": [-0.46, 0.0, 4.9, 4.9, 4.8], "RPBE": [0.22, 0.22, -0.7, 0.0, 0.5]}, {"step": "SiH2Cl2* → SiHCl2* + H*", "times": "3", "rev-vdW-DF2": [-1.32, 0.33, 9.2, 9.7, 10.1], "r²SCAN+rVV10": [-1.6, 0.31, 9.5, 9.9, 10.2], "optB88-vdW": [-1.26, 0.4, 8.5, 9.1, 9.5], "RPBE": [-1.31, 0.34, 9.1, 9.6, 10.0], "bonds_at_the_saddle": "Si–H 1.62 Å", "log10_prefactor": 12.6}, {"step": "SiHCl2* → SiHCl* + Cl*", "note": "Its lowest proposed path had no saddle. Any further barrier is the height of a pose on that path over the lowest one.", "rev-vdW-DF2": [-0.33, 0.27, 10.1, 10.7, 11.1], "r²SCAN+rVV10": [-0.33, 0.37, 9.1, 9.9, 10.4], "optB88-vdW": [-0.28, 0.34, 9.4, 10.1, 10.6], "RPBE": [-0.2, 0.57, 7.0, 8.1, 8.9], "log10_prefactor": 13.1}, {"step": "SiHCl2* → SiCl2* + H*", "times": "2", "rev-vdW-DF2": [-0.33, 0.51, 7.8, 8.7, 9.3], "r²SCAN+rVV10": [-0.32, 0.63, 6.5, 7.6, 8.4], "optB88-vdW": [-0.27, 0.58, 7.0, 8.0, 8.7], "RPBE": [0.78, 4.9, 6.3, 7.3], "bonds_at_the_saddle": "Si–H 2.00 Å", "log10_prefactor": 13.2}, {"step": "SiHCl* → SiCl* + H*", "rev-vdW-DF2": [-0.47, 0.46, 8.9, 9.7, 10.3], "r²SCAN+rVV10": [-0.59, 0.41, 9.5, 10.2, 10.7], "optB88-vdW": [-0.42, 0.52, 8.3, 9.2, 9.8], "RPBE": [-0.47, 0.47, 8.9, 9.7, 10.2], "bonds_at_the_saddle": "Si–H 1.96 Å", "log10_prefactor": 13.8}, {"step": "SiCl* → Cl* + Si*", "rev-vdW-DF2": [-0.25, 0.35, 8.9, 9.5, 10.0], "r²SCAN+rVV10": [-0.47, 0.43, 8.0, 8.8, 9.3], "optB88-vdW": [-0.22, 0.36, 8.8, 9.4, 9.9], "RPBE": [-0.34, 0.45, 7.8, 8.6, 9.2], "bonds_at_the_saddle": "Si–Cl 2.35 Å", "log10_prefactor": 12.6}, {"step": "SiCl2* + Cl* → SiCl3*", "times": "2", "rev-vdW-DF2": [0.36, 0.73, 4.9, 6.2, 7.2], "r²SCAN+rVV10": [0.33, 0.81, 4.0, 5.5, 6.5], "optB88-vdW": [0.31, 0.72, 4.9, 6.2, 7.2], "RPBE": [0.18, 0.88, 3.2, 4.8, 6.0], "bonds_at_the_saddle": "Si–Cl 2.69 Å", "log10_prefactor": 12.6}, {"step": "SiCl3* + Cl* → SiCl4*", "times": "2", "rev-vdW-DF2": [1.49, 2.01, -8.9, -5.1, -2.5], "r²SCAN+rVV10": [1.73, 2.28, -11.8, -7.5, -4.5], "optB88-vdW": [1.45, 1.99, -8.7, -5.0, -2.4], "RPBE": [1.35, 2.14, -10.2, -6.2, -3.4], "bonds_at_the_saddle": "Si–Cl 2.13 Å", "log10_prefactor": 12.6}, {"step": "SiCl4* → SiCl4(g)", "times": "2", "rev-vdW-DF2": [0.39, 0.39, 12.2, 12.7, 13.0], "r²SCAN+rVV10": [0.44, 0.44, 11.6, 12.2, 12.6], "optB88-vdW": [0.51, 0.51, 10.9, 11.6, 12.1], "RPBE": [-0.24, 0.0, 13.0, 13.1, 13.1], "log10_prefactor": 16.1}, {"step": "2 H* → H2*", "times": "3", "rev-vdW-DF2": [1.23, 1.66, -3.5, -0.6, 1.4], "r²SCAN+rVV10": [1.59, 1.9, -6.1, -2.7, -0.3], "optB88-vdW": [1.2, 1.7, -4.0, -1.0, 1.1], "RPBE": [1.2, 1.7, -3.9, -0.9, 1.2], "bonds_at_the_saddle": "H–H 0.98 Å", "log10_prefactor": 14.0}, {"step": "H2* → H2(g)", "times": "3", "rev-vdW-DF2": [0.05, 0.05, 11.8, 11.7, 11.6], "r²SCAN+rVV10": [0.05, 0.05, 11.8, 11.8, 11.7], "optB88-vdW": [0.07, 0.07, 11.6, 11.5, 11.5], "RPBE": [-0.01, 0.0, 12.4, 12.3, 12.1], "log10_prefactor": 12.2}, {"step": "Pt* → Pt(s)", "reaction_energy_eV": {"rev-vdW-DF2": -0.51, "r²SCAN+rVV10": -0.51, "optB88-vdW": -0.49, "RPBE": -0.42}}, {"step": "Pt(s) + Si* → PtSi(s)", "reaction_energy_eV": {"rev-vdW-DF2": -1.54, "r²SCAN+rVV10": -1.6, "optB88-vdW": -1.52, "RPBE": -1.53}}]}]}, "competing_reactions": {"fastest_steps_of_each_reactant_and_ligand": {"PtCl2(CO)2*": [{"step": "PtCl2(CO)2* → PtCl(CO)2* + Cl*", "note": "Its lowest proposed path had no saddle. Any further barrier is the height of a pose on that path over the lowest one.", "rev-vdW-DF2": [-1.25, 0.0, 13.0, 13.1, 13.1], "r²SCAN+rVV10": [-1.48, 0.0, 13.0, 13.1, 13.1], "optB88-vdW": [-1.25, 0.0, 13.0, 13.1, 13.1], "RPBE": [-1.7, 0.0, 13.0, 13.1, 13.1], "log10_prefactor": 13.1}, {"step": "PtCl2(CO)2* → Pt(CO)2* + 2 Cl*, with no saddle by assumption", "values": "as above"}, {"step": "PtCl2(CO)2* → PtCl2(CO)* + CO*", "note": "Its top isn't a converged saddle, but is held where a learned potential's was.", "rev-vdW-DF2": [-0.44, 11.3, 11.6, 11.8], "r²SCAN+rVV10": [-0.62, 0.07, 12.2, 12.3, 12.4], "optB88-vdW": [-0.46, 0.09, 11.9, 12.1, 12.2], "RPBE": [-1.12, 0.0, 13.0, 13.1, 13.1], "log10_prefactor": 12.9}, {"step": "PtCl2(CO)2* → PtCl2(CO)2(g)", "rev-vdW-DF2": [1.77, 1.77, -1.2, 1.9, 4.1], "r²SCAN+rVV10": [2.07, 2.07, -4.4, -0.7, 1.8], "optB88-vdW": [1.81, 1.81, -1.7, 1.5, 3.8], "RPBE": [0.18, 0.18, 13.0, 13.1, 13.1], "log10_prefactor": 17.4}], "SiH2Cl2*": [{"step": "SiH2Cl2* → SiH2Cl2(g)", "rev-vdW-DF2": [0.36, 0.36, 12.4, 12.9, 13.1], "r²SCAN+rVV10": [0.4, 0.4, 11.9, 12.5, 12.8], "optB88-vdW": [0.46, 0.46, 11.3, 12.0, 12.4], "RPBE": [-0.22, 0.0, 13.0, 13.1, 13.1], "log10_prefactor": 16.0}, {"step": "SiH2Cl2* → SiHCl2* + H*", "values": "as above"}, {"step": "SiH2Cl2* → SiH2Cl* + Cl*", "rev-vdW-DF2": [-1.33, 0.43, 7.9, 8.7, 9.2], "r²SCAN+rVV10": [-1.58, 0.42, 8.1, 8.8, 9.3], "optB88-vdW": [-1.27, 0.52, 6.9, 7.8, 8.5], "RPBE": [-1.34, 0.67, 5.4, 6.6, 7.4], "bonds_at_the_saddle": "Cl–Si 2.43 Å", "log10_prefactor": 12.4}], "CO*": [{"step": "CO* → CO(g)", "values": "as above"}, {"step": "CO* → C* + O*", "rev-vdW-DF2": [0.87, 2.24, -11.6, -7.5, -4.7], "r²SCAN+rVV10": [0.71, 2.41, -13.4, -9.0, -6.0], "optB88-vdW": [0.82, 2.19, -11.1, -7.1, -4.3], "RPBE": [1.08, 2.52, -14.6, -10.0, -6.7], "bonds_at_the_saddle": "C–O 2.20 Å", "log10_prefactor": 12.2}]}, "the_precursor_alone": {"about": "One dose and purge of the precursor on the clean face at 400 °C, in rev-vdW-DF2's simulation.", "gases_given_off_less_taken_up_per_nm2": {"CO(g)": 18, "PtCl2(CO)2(g)": -8.9, "SiCl4(g)": 3.1, "SiCl2(g)": 0.16, "Cl2(g)": 0.02}, "left_on_each_nm2": {"Pt*": 7.8, "Cl*": 5.1}, "one_of_its_routes": "PtCl2(CO)2(g) → Pt* + 2 CO(g) + 2 Cl*", "steps": [{"step": "PtCl2(CO)2(g) → PtCl2(CO)2*", "values": "as above"}, {"step": "PtCl2(CO)2* → Pt(CO)2* + 2 Cl*, with no saddle by assumption", "values": "as above"}, {"step": "Pt(CO)2* → Pt(CO)* + CO*", "values": "as above"}, {"step": "Pt(CO)* → Pt* + CO*", "values": "as above"}, {"step": "CO* → CO(g)", "times": "2", "values": "as above"}]}, "by_thermodynamics": {"about": "Each reactant's most favourable overall reaction by itself or with the film, whatever its rate, among the calculated solids and this network's gases, by rev-vdW-DF2's free energy at 300 °C.", "PtCl2(CO)2": {"reaction": "4 PtSi(s) + PtCl2(CO)2(g) → 5/2 Pt2Si(s) + SiO2(s) + 2 C(s) + 1/2 SiCl4(g)", "electronic energy, and free energy at 200, 300 and 400 °C with each gas at 1 bar, in eV": {"rev-vdW-DF2": [-7.6, -6.58, -6.39, -6.19], "r²SCAN+rVV10": [-8.56, -7.54, -7.35, -7.15], "optB88-vdW": [-7.96, -6.94, -6.74, -6.54], "RPBE": [-6.26, -5.24, -5.05, -4.85]}, "agreement": "The functionals agree on the sign at 300 °C, where they differ by up to 2.30 eV, or 36% of its mean size."}, "SiH2Cl2": {"reaction": "SiH2Cl2(g) → 1/2 Si(s) + 1/2 SiCl4(g) + H2(g)", "electronic energy, and free energy at 200, 300 and 400 °C with each gas at 1 bar, in eV": {"rev-vdW-DF2": [-0.11, -0.29, -0.31, -0.35], "r²SCAN+rVV10": [-0.09, -0.27, -0.3, -0.33], "optB88-vdW": [-0.08, -0.26, -0.29, -0.32], "RPBE": [0.05, -0.13, -0.16, -0.19]}, "agreement": "The functionals agree on the sign at 300 °C, where they differ by up to 0.15 eV, or 57% of its mean size."}}, "decomposition_in_the_gas": {"method": "Single points in Gaussian bases in our DFT code, on PBE0-D3(BJ) structures, for the single steps that a search with the learned potential OrbMol-v2 found likeliest. Saddles have transition-state theory's rates, and bonds that break without one a ceiling, from rejoining at every collision. The rates are for 10 Pa of the vapour in 100 Pa of N2, and are forward ones alone, so less is lost where the products rejoin. Surfaces, chains and routes of several steps aren't counted, and can be far faster. Against 5 measured rates of silanes' and aluminium alkyls' eliminations at high pressure, the rates were off by a mean factor of 18.1 in ωB97M-V, 19.8 in PBE0-D3(BJ) and 86.0 in r²SCAN-D4. As free-energy barriers, in ωB97M-V, 8 differences between them of over 0.2 eV (0.68 on average) were 29% off, and 100% had the right sign. So ωB97M-V missed our pass mark (tenfold, with differences under 50% off and 85% right in sign). No transition metal's rate was checked, nor the slowing at low pressure. These rates aren't in the simulation.", "PtCl2(CO)2": {"fastest_at_400_°C": "PtCl2(CO)2 → PtCl2(CO) + CO", "log10 of a ceiling on the calculated channels' forward rate per second at 200, 300 and 400 °C": {"ωB97M-V": [-1.7, 0.8, 2.4], "PBE0-D3(BJ)": [-3.1, -0.3, 1.5], "r²SCAN-D4": [-3.8, -0.8, 1.1], "ωB97M(2)": [-2.8, 0.0, 1.8], "CCSD(T)": [-2.1, 0.5, 2.2]}}, "SiH2Cl2": {"fastest_at_400_°C": "SiH2Cl2 → SiHCl + HCl", "log10 of the calculated channels' forward rate per second at 200, 300 and 400 °C": {"ωB97M-V": [-18.9, -13.3, -9.4], "PBE0-D3(BJ)": [-17.4, -12.1, -8.4], "r²SCAN-D4": [-18.2, -12.7, -8.9], "ωB97M(2)": [-19.7, -14.0, -10.0], "CCSD(T)": [-19.3, -13.6, -9.7]}}}}, "simulated_growth": {"about": "Simulated every 25 °C. Growth is the metal's atoms a nm² in the last cycle, and counts from 0.15. It's unlimited, as in chemical vapour deposition, if it's over 30 or if a dose of the precursor by itself still deposits over a quarter as much after 200 to 1,900 s of it, on the shared steps, which lack any traps or routes that this cycle's add. That deposit may then still be changing, by tenfold or more. What one reactant deposits otherwise is named at about that share, and etching is a net loss of the metal. Such rates assume an endless supply of gas. Self-limited growth needn't be saturated, since the cycle may clear the residues that stop a reactant by itself. A window is where growth is self-limited, the metal's share of the deposit is within 9 at.% of the film's, the precursor doesn't go on depositing with its residues, and no foreign solid is named. One is named only if it's favoured at the end of every dose (in unlimited growth, of the precursor's), among the elements and the incomplete set of compounds, nearly all binary, that were calculated. The face also has to hold over one atom a nm² of each of its foreign elements, even if only in whole ligands, so a solid may be favoured within a window too. Of several, the one that gains most for each of its atoms is named, though another may be more stable. Wherever growth passed those tests as self-limited, up to five cycles were also run with the precursor's dose 100 times as long, and likewise with that of any co-reactant with Al or Zn. The precursor's part of a deposit is its metal, and that co-reactant's is all the rest. Unless that part was then under 4.5 atoms a nm², or under 7.5 times the usual growth, whole runs followed with the dose 10 and 100 times as long, and one that swings gives its mean. A rise from one length to the next is steep if each usual dose's length adds over 0.15 atoms a nm², and over a quarter of the usual growth. Growth doesn't count as self-limited where that part passes 45 atoms a nm² (80 for the precursor on a metal, with a co-reactant of Si or B, or with one of Al or Zn where the precursor alone deposits under 0.15) with or after a steep rise, even if it then levels off. Where the hundredfold dose gave under 45, but over 13.5 and over 22.5 times the usual growth, a dose 1,000 times as long was run too, which counts only if its own rise is steep. All those runs start from the clean face, which a longer dose can poison sooner, so a rise can be missed. The amounts are given up to 400 °C, and not for the further runs. All four functionals put every checked deposition from a halide, a carbonyl or RuO4 too far uphill, by about half of its enthalpy's mean size, so a lack of growth, or etching, may be false even where they agree.", "doubt": "At 325 °C in rev-vdW-DF2; 400 °C in r²SCAN+rVV10; 325 °C in optB88-vdW the deposit's ratio of Si to Pt is over an eighth off 1, so some or all of it is another silicide or the metal, though it counts as PtSi. Any metal from the precursor by itself grows at this compound face's rates, though it would soon cover the face, so such growth may be false. The precursor's carbon has no sink in the model's main runs, so any that stays shuts the face, and limits the growth by assumption. A lack of deposition by the precursor alone, or a window's upper end, is therefore no sign that it's stable. In the other limit, if its carbon can also become graphite with no barrier, which may be too easy, the precursor alone first goes on depositing at 450 °C in rev-vdW-DF2. Only bare C atoms and chains become graphite, so any other fragments can jam the face, and delay that by over 100 K. In rev-vdW-DF2 at 325 to 400 °C a dose converts or removes nearly all of the main solid in the one layer within reach, so with a deeper reach it might go on. Near or below the simulated amounts of Pt* and Si*, DFT's layers rebuild the face or react, so their saturation is unsure, and a real face may go on reacting. Whether rev-vdW-DF2 has a window rests on which adsorbates are assumed to crowd each other.", "rev-vdW-DF2": {"outcomes": {"50 to 225 °C": "no growth of PtSi", "250 to 300 °C": "self-limited growth, off the film's composition", "325 to 525 °C": "self-limited growth; a dose converts or removes nearly all of the main solid within reach, so the amounts may depend on that assumed depth", "550 °C": "growth; a dose converts or removes nearly all of the main solid within reach, so the amounts may depend on that assumed depth; the deposit rises steeply with a longer dose of PtCl2(CO)2, to several layers", "575 to 650 °C": "unlimited growth; a dose converts or removes nearly all of the main solid within reach, so the amounts may depend on that assumed depth"}, "°C": [100, 150, 200, 250, 300, 350, 400], "Pt in a cycle": [0, 0, 0.05, 0.45, 2.4, 7.1, 12], "Si in a cycle": [0, 0, 0.025, 0.24, 1.6, 7.0, 12], "Pt from the precursor alone, with no sink for its carbon": [0, 0, 0, 0, 0, 0, 0.042], "Pt from the precursor alone, if its residues can form solids, and its carbon graphite, with no barrier": [0, 0, 0, 0, 0, 0, 0.042], "earlier_cycles_that_did_grow_where_the_last_doesn't,_if_ten_or_more": {"225 °C": 45}, "C left in broken ligands by its first dose": [0, 0, 0, 0, 0, 0, 0], "at_225_°C_where_the_cycles_give_no_growth": {"left_on_each_nm2": {"H*": 5.0, "Cl*": 3.6, "SiCl3*": 3.3, "Pt(CO)*": 1.7}}}, "r²SCAN+rVV10": {"outcomes": {"50 to 275 °C": "no growth of PtSi", "300 to 350 °C": "self-limited growth, off the film's composition", "375 °C": "self-limited growth, off the film's composition; a dose converts or removes nearly all of the main solid within reach, so the amounts may depend on that assumed depth", "400 to 625 °C": "self-limited growth; a dose converts or removes nearly all of the main solid within reach, so the amounts may depend on that assumed depth", "650 °C": "unlimited growth; a dose converts or removes nearly all of the main solid within reach, so the amounts may depend on that assumed depth"}, "°C": [100, 150, 200, 250, 300, 350, 400], "Pt in a cycle": [0, 0, 0, 0.063, 0.28, 1.7, 5.2], "Si in a cycle": [0, 0, 0, 0.032, 0.14, 1.0, 4.3], "Pt from the precursor alone, with no sink for its carbon": [0, 0, 0, 0, 0, 0, 0], "Pt from the precursor alone, if its residues can form solids, and its carbon graphite, with no barrier": [0, 0, 0, 0, 0, 0, 0], "still_changing_in_the_last_cycle": "225 °C", "earlier_cycles_that_did_grow_where_the_last_doesn't,_if_ten_or_more": {"250 °C": 12, "275 °C": 14}, "C left in broken ligands by its first dose": [0, 0, 0, 0, 0, 0, 0], "at_275_°C_where_the_cycles_give_no_growth": {"left_on_each_nm2": {"H*": 5.0, "Cl*": 4.7, "SiCl3*": 3.3, "Pt(CO)*": 0.46}, "most_limiting_step": "SiCl3* + Cl* → SiCl4*, in the dose and purge of PtCl2(CO)2. Its barrier on the bare face is 2.28 eV. Made ten times faster both ways, it raises the growth a few cycles later from 0.097 to 0.22, the most of 15 tried that pile up no residue. Over the last 20 of 200 more cycles the mean growth is 0.24 with that haste, and 0.097 without."}}, "optB88-vdW": {"outcomes": {"50 to 225 °C": "no growth of PtSi", "250 to 300 °C": "self-limited growth, off the film's composition", "325 to 550 °C": "self-limited growth; a dose converts or removes nearly all of the main solid within reach, so the amounts may depend on that assumed depth", "575 to 650 °C": "unlimited growth; a dose converts or removes nearly all of the main solid within reach, so the amounts may depend on that assumed depth"}, "°C": [100, 150, 200, 250, 300, 350, 400], "Pt in a cycle": [0, 0, 0.041, 0.34, 2.2, 7.1, 13], "Si in a cycle": [0, 0, 0.02, 0.18, 1.3, 6.9, 13], "Pt from the precursor alone, with no sink for its carbon": [0, 0, 0, 0, 0, -0.011, 0.03], "Pt from the precursor alone, if its residues can form solids, and its carbon graphite, with no barrier": [0, 0, 0, 0, 0, -0.011, 0.03], "still_changing_in_the_last_cycle": "200 °C", "earlier_cycles_that_did_grow_where_the_last_doesn't,_if_ten_or_more": {"225 °C": 21}, "C left in broken ligands by its first dose": [0, 0, 0, 0, 0, 0, 0], "at_225_°C_where_the_cycles_give_no_growth": {"left_on_each_nm2": {"H*": 5.0, "Cl*": 4.3, "SiCl3*": 3.3, "Pt(CO)*": 0.93}}}, "RPBE": {"outcomes": {"50 to 400 °C": "no growth of PtSi", "425 to 475 °C": "self-limited growth, off the film's composition", "500 to 650 °C": "unlimited growth, off the film's composition"}, "°C": [100, 150, 200, 250, 300, 350, 400], "Pt in a cycle": [0, 0, 0, 0, 0.025, 0.076, 0.11], "Si in a cycle": [-0.0085, 0, 0, 0, 0.013, 0.038, 0.056], "Pt from the precursor alone, with no sink for its carbon": [0, 0, 0, 0, 0, 0, 0], "Pt from the precursor alone, if its residues can form solids, and its carbon graphite, with no barrier": [0, 0, 0, 0, 0, 0, 0], "still_changing_in_the_last_cycle": "125 °C", "where_the_film_loses_almost_only_Si,_which_can't_last": "75 to 100 °C", "earlier_cycles_that_did_grow_where_the_last_doesn't,_if_ten_or_more": {"400 °C": 16}, "C left in broken ligands by its first dose": [0, 0, 0, 0, 0, 0, 0], "at_400_°C_where_the_cycles_give_no_growth": {"left_on_each_nm2": {"Cl*": 5.0, "Pt*": 0.66, "H*": 0.051}, "most_limiting_step": "SiH2Cl2* → SiHCl2* + H*, in the dose and purge of SiH2Cl2. Its barrier on the bare face is 0.34 eV. Made ten times faster both ways, it raises the growth a few cycles later from 0.11 to 0.37, the most of 15 tried that pile up no residue. Over the last 20 of 200 more cycles the mean growth is 0.37 with that haste, and 0.11 without."}}, "rev-vdW-DF2, if every adsorbate crowds every other": {"50 to 425 °C": "no growth of PtSi", "450 to 650 °C": "unlimited growth, off the film's composition"}, "rev-vdW-DF2, if a metal atom can join or leave the film with one halogen, as at a kink": {"50 to 225 °C": "no growth of PtSi", "250 to 300 °C": "self-limited growth, off the film's composition", "325 to 525 °C": "self-limited growth; a dose converts or removes nearly all of the main solid within reach, so the amounts may depend on that assumed depth", "550 °C": "growth; a dose converts or removes nearly all of the main solid within reach, so the amounts may depend on that assumed depth; the deposit rises steeply with a longer dose of PtCl2(CO)2, to several layers", "575 to 650 °C": "unlimited growth; a dose converts or removes nearly all of the main solid within reach, so the amounts may depend on that assumed depth"}}, "one_simulated_cycle": {"about": "Cycle 6 of rev-vdW-DF2's simulation at 375 °C, on each nm². Only the largest amounts are given.", "doses": [{"dose": "PtCl2(CO)2", "gases_given_off_less_taken_up": {"CO(g)": 21, "PtCl2(CO)2(g)": -10, "SiCl2(g)": 3.6, "SiCl4(g)": 3.3, "HCl(g)": 0.14, "SiHCl3(g)": 0.018}, "left_after_its_purge": {"Pt*": 8.9, "Cl*": 5.1}, "change_in_solids": {"PtSi(s)": -7.4, "Pt2Si(s)": 4.3, "Pt3Si(s)": 0.042, "Pt(s)": 0.036}}, {"dose": "SiH2Cl2", "gases_given_off_less_taken_up": {"SiH2Cl2(g)": -300, "H2(g)": 290, "SiCl2(g)": 260, "SiHCl3(g)": 19, "SiCl4(g)": 5.2, "HCl(g)": 4.6}, "left_after_its_purge": {"Cl*": 5.1, "Si*": 3.8, "H*": 0.16}, "change_in_solids": {"PtSi(s)": 18, "Pt2Si(s)": -4.3, "Pt3Si(s)": -0.042, "Pt(s)": -0.036, "Pt6Si5(s)": 0.029}}]}, "simulated_window_up_to_400_°C": {"rev-vdW-DF2": "325 to 400 °C", "r²SCAN+rVV10": "400 °C", "optB88-vdW": "325 to 400 °C", "RPBE": "none", "agreement": "The functionals disagree on whether there is one.", "rev-vdW-DF2, if every adsorbate crowds every other": "none", "rev-vdW-DF2, if a metal atom can join or leave the film with one halogen, as at a kink": "325 to 400 °C", "what the precursor's own deposition leaves of each window if its carbon can also become graphite with no barrier": {"rev-vdW-DF2": "325 to 400 °C", "r²SCAN+rVV10": "400 °C", "optB88-vdW": "325 to 400 °C"}, "self-limited growth, without the window's other conditions": {"rev-vdW-DF2": "250 to 400 °C", "r²SCAN+rVV10": "300 to 400 °C", "optB88-vdW": "250 to 400 °C", "RPBE": "none"}}}